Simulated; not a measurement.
{"formula": "C18H20Cu2I2N2O4S2", "space_group": "P-1", "property": "Bader charges", "method": {"name": "r²SCAN+rVV10, with Bader's analysis of the density", "program": "our DFT code", "known_error": "In our tests on over 100 crystals, our DFT code's and VASP's mean charges of an element differed by 0.01 e in the median, and by about 0.3 e at most, in perchlorates, where our DFT code's match a calculation with all the electrons."}, "notes": ["Sites are numbered by element in the order of the structure's list, and are given only where an element's atoms differ by 0.05 e or more.", "A Bader charge is not an oxidation state: in a salt it's usually smaller, and in an alloy it also counts how the atoms share the space.", "Our own script averages the atoms' charges, and gives any maximum of the density on a bond between two like atoms of a non-metal or metalloid to those atoms.", "The values leave out spin–orbit coupling.", "The remaining notes are on the crystal's structure and ground state.", "r²SCAN binds monovalent Cu in halides too weakly against divalent Cu and the metal, by 0.3 to 0.5 eV for each Cu atom in our tests against measurement. So it makes the real CuCl, CuBr and CuI unstable, and halides with less Cu too stable.", "r²SCAN+rVV10 puts Cu's and Ag's filled d levels too high, so such a compound's gap is typically 0.6 to 1.1 eV too narrow, and can close."], "structure": {"cell": {"a": 4.367, "b": 10.336, "c": 12.104, "alpha": 98.96, "beta": 92.94, "gamma": 95.49}, "sites": [["N", "2i", 0.0516, 0.3245, 0.0971], ["H", "2i", 0.1586, 0.5042, 0.8637], ["H", "2i", 0.0889, 0.4622, 0.317], ["H", "2i", 0.103, 0.7005, 0.2973], ["H", "2i", 0.1449, 0.7227, 0.5289], ["H", "2i", 0.2064, 0.5128, 0.0796], ["H", "2i", 0.2583, 0.5582, 0.5109], ["H", "2i", 0.3972, 0.0413, 0.8607], ["H", "2i", 0.4325, 0.6878, 0.2197], ["H", "2i", 0.4475, 0.4528, 0.2572], ["H", "2i", 0.4872, 0.6899, 0.5991], ["Cu", "2i", 0.3467, 0.0788, 0.5636], ["C", "2i", 0.092, 0.8989, 0.9279], ["C", "2i", 0.0738, 0.4648, 0.1387], ["C", "2i", 0.127, 0.124, 0.9956], ["C", "2i", 0.1458, 0.7695, 0.8636], ["C", "2i", 0.2268, 0.0239, 0.9204], ["C", "2i", 0.2234, 0.2677, 0.0127], ["C", "2i", 0.2351, 0.5005, 0.2561], ["C", "2i", 0.3089, 0.649, 0.2858], ["C", "2i", 0.3377, 0.663, 0.5225], ["O", "2i", 0.328, 0.7455, 0.7929], ["O", "2i", 0.4151, 0.3266, 0.9644], ["S", "2i", 0.4304, 0.3009, 0.5903], ["I", "2i", 0.1669, 0.0104, 0.3474]], "relaxed_in": "r²SCAN+rVV10", "starting_structure": "a measured one from the Crystallography Open Database"}, "values": {"mean_charges_e": {"N": -1.28, "H": 0.07, "Cu": 0.39, "C": 0.34, "O": -1.21, "S": -0.03, "I": -0.44}, "charges_of_unlike_sites_e": {"H1": 0.06, "H2": 0.02, "H3": 0.06, "H4": 0.07, "H5": 0.09, "H6": 0.04, "H7": 0.12, "H8": 0.08, "H9": 0.05, "H10": 0.09, "C1": -0.03, "C2": 0.35, "C3": -0.03, "C4": 1.5, "C5": 0.02, "C6": 1.5, "C7": 0.02, "C8": -0.11, "C9": -0.15}, "mean_basin_volumes_Å3": {"N": 10.8, "H": 6.2, "Cu": 15.2, "C": 8.5, "O": 18.1, "S": 21.3, "I": 43.2}}, "ground_state": {"method": "r²SCAN+rVV10", "program": "our DFT code", "energy_above_hull_meV_per_atom": 184, "magnetic_order": "none"}, "run_times": {"this_property": ["Our DFT code, r²SCAN+rVV10 single point with Bader charges (50 atoms, 84 k-points): 43 s on 16 vCPUs (AMD EPYC)."]}}